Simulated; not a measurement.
{"material": "amorphous SiO₂/largely crystalline HfO₂ with an oxide layer of 75% Sc and 25% P", "family": "dipole layers between amorphous silica and largely crystalline hafnia", "design": {"dopant": "P", "codopant": "Sc", "share": 75}, "added_cations_1e14_per_cm2": {"P": 1.81, "Sc": 5.44}, "method": "Learned potentials made this structure. NEP89 quenched the two films, and PET-MAD relaxed them, and then, with every mass set to 25 u, melted the middle of the stack at 5000 K, held it at 3200 K for 4.5 ps, cooled it to 1400 K in 9 ps and then to 100 K, and relaxed it. r²SCAN at 500 eV (PAW, Γ point, dipole correction) then relaxed it for up to 12 steps, towards 0.12 eV/Å. Atoms tagged 0 stayed where the potentials put them, and those tagged 2 moved as one body. The undoped stacks' and crystalline oxides' values were calculated beforehand in the DFT code, with the same PAW files. A threshold shift is the vacuum step of a blank, which is the same stack with a layer of HfO₂, less this stack's. In trials with P alone, no chain of bonds joined the silica to the hafnia in 3 of 16 cells. The shift of such a cell is that of two separate faces with the oxide between them, and not of a bonded gate stack.", "check_against_measurements": "This method missed its check: for six elements, differences between mean shifts were 0.32 V off, where 0.25 was allowed and predicting no change gives 0.44. That supports a large change's direction, and not its size. The other quantities are unchecked. No measured shift was compared for P. Measured with Sc alone, in other stacks: −0.05 V for a whole film of its oxide, with fixed charge taken out (Adachi et al., ECS Transactions 11(4), 157, 2007).", "limits": "There is no silicon channel, gate metal or fixed charge, and the layer was put at the interface by hand. The potentials have no explicit long-range electrostatics. PET-MAD's energies favour large dipoles more than r²SCAN's do, so it probably exaggerates differences between layers. The slab's free faces can set its gap. The melt's height is fixed by an assumed volume for each oxide, which the added thickness mostly repeats.", "note": "This is one small glass. Its step scatters from glass to glass by 0.6 to 1.2 V, depending on the layer, so only the mean of many is a prediction. A state's shares are as the DFT code divides it among the atoms, and another division would give other shares.", "zero_of_the_shifts": "The blank only adds HfO₂ to HfO₂, which should shift nothing, yet its vacuum step lies 0.26 ± 0.05 V from that of the stack with no layer, for an unknown cause. So the zero of these shifts is unsure by about that much, and those from the blank were mostly more negative than the measured ones. This layer's mean shift is negative from the blank and positive from the stack with no layer, so the calculation doesn't show which way it moves a threshold.", "threshold_shift_of_all_cells_V": {"mean": -0.219, "standard_error": 0.077, "cells": 128, "mean_from_the_stack_with_no_layer": 0.046}, "r2SCAN": {"vacuum_step_hafnia_less_silica_eV": -2.249, "slab_gap_eV": 4.114, "highest_filled_state_shares": {"Si": 0.03, "O": 0.95, "Hf": 0.0, "Sc": 0.02, "P": 0.0}, "lowest_empty_state_shares": {"Si": 0.0, "O": 0.4, "Hf": 0.57, "Sc": 0.02, "P": 0.0}, "threshold_shift_V": 0.167, "largest_force_left_eV_per_angstrom": 0.069, "dopants": {"P": {"effective_coordination_number": 3.96, "oxygen_bond_angstrom": 1.539, "share_of_its_oxygens_on_Si": 0.0, "share_of_its_oxygens_on_Hf": 0.88}, "Sc": {"effective_coordination_number": 4.23, "oxygen_bond_angstrom": 2.042, "share_of_its_oxygens_on_Si": 0.43, "share_of_its_oxygens_on_Hf": 0.57}}, "Si_O_Si_bridges": 42, "oxygens_on_one_Si": 12, "O_O_bonds": 0}, "structure_from_the_learned_potentials": {"cell_angstrom": [10.5, 10.5, 29.0], "elements": "Si Si Si O O Si O Si O O O O O Si O Si O Si O O O Si O O Si O O O O O Si Si Si O Si Si O Si O O O O Si O Si O O O O O Si Si O O O Si Si O O O Si O O Si O O O O O O O O Hf O O O Hf O O O O O O O O O O O Hf Hf O O O O Hf O Hf Hf Hf Hf Hf O O O O Hf O Hf O Hf Hf O O O O Hf O O Hf O Hf Hf Hf O O Hf Hf O Hf Hf O O O O Hf O O O O O O O O O O O O O O Sc P Sc O O O O Sc Sc O O O O Sc P Sc O", "tags": "1000001001111010101000100000111111001100000110100011111111101111011010001222122122122221111112211121212112121222112111222112211122122121112212211111111111111111111111", "positions_angstrom": [[6.344, 6.892, 13.509], [4.351, 6.326, 8.799], [2.448, 8.462, 7.95], [2.838, 4.144, 6.11], [7.627, 9.33, 5.252], [5.653, 1.527, 7.699], [5.139, 0.728, 9.03], [7.677, 0.293, 5.947], [6.146, 0.677, 6.38], [8.133, 9.931, 13.885], [5.966, 7.378, 12.006], [3.996, 6.494, 10.379], [5.979, 5.347, 13.757], [7.079, 5.138, 6.052], [8.346, 9.852, 11.392], [1.261, 4.443, 6.36], [1.637, 4.478, 10.755], [0.442, 7.311, 6.301], [4.409, 9.107, 10.675], [1.574, 8.473, 6.567], [0.241, 3.421, 5.559], [9.214, 2.897, 5.875], [10.405, 6.757, 10.445], [8.537, 1.519, 5.216], [8.112, 7.9, 5.882], [5.745, 7.101, 8.641], [7.882, 7.853, 7.503], [10.353, 6.924, 7.752], [1.028, 2.284, 9.503], [8.877, 1.645, 12.596], [0.027, 7.721, 9.174], [9.448, 10.205, 10.291], [7.853, 0.348, 12.578], [9.683, 4.288, 9.909], [7.291, 6.694, 8.492], [4.309, 4.074, 6.788], [0.979, 5.764, 13.948], [3.9, 8.225, 14.224], [3.362, 9.729, 8.298], [4.557, 2.524, 7.101], [8.149, 4.062, 5.491], [8.451, 0.153, 7.364], [8.473, 1.536, 8.233], [9.504, 8.961, 9.284], [3.971, 10.326, 9.682], [7.405, 5.312, 7.644], [1.5, 8.355, 9.242], [3.285, 7.091, 7.864], [7.002, 2.208, 8.303], [9.685, 7.836, 5.448], [4.456, 7.653, 11.423], [9.22, 5.653, 10.666], [7.954, 6.373, 9.916], [3.628, 4.169, 13.265], [0.449, 10.484, 10.849], [10.364, 1.788, 13.229], [1.409, 1.28, 10.706], [9.008, 1.123, 9.665], [1.081, 2.104, 12.113], [4.376, 4.826, 8.223], [4.856, 4.274, 14.29], [9.027, 5.497, 12.244], [2.881, 1.593, 14.208], [0.745, 3.908, 9.522], [0.984, 4.418, 7.98], [2.937, 0.766, 10.535], [6.083, 0.302, 15.517], [9.368, 2.627, 7.473], [3.078, 7.6, 15.464], [7.318, 6.586, 5.318], [1.026, 5.926, 5.722], [5.529, 4.662, 5.863], [9.151, 1.355, 18.133], [3.842, 6.424, 21.962], [6.329, 1.178, 23.721], [3.842, 9.924, 21.963], [6.557, 2.835, 19.647], [6.371, 6.424, 21.764], [1.124, 6.42, 21.785], [2.226, 8.408, 19.462], [6.328, 4.675, 23.718], [3.53, 1.17, 23.782], [5.214, 1.232, 20.149], [8.769, 8.172, 23.784], [1.084, 4.671, 23.741], [6.329, 8.18, 23.714], [9.098, 2.917, 21.97], [0.013, 3.205, 14.048], [6.31, 9.737, 19.633], [0.936, 9.934, 19.645], [2.337, 0.971, 19.492], [3.528, 1.555, 16.547], [8.37, 2.96, 19.211], [6.371, 9.931, 21.76], [2.381, 6.421, 23.364], [8.641, 10.274, 16.459], [0.893, 6.664, 19.524], [10.477, 3.535, 16.085], [10.216, 1.169, 22.264], [0.032, 9.898, 15.716], [7.622, 9.922, 23.349], [7.427, 8.185, 19.372], [1.126, 9.922, 21.784], [3.961, 9.763, 13.914], [4.992, 8.03, 20.1], [2.38, 2.92, 23.364], [5.654, 4.612, 20.087], [10.213, 4.669, 22.267], [8.64, 2.471, 16.423], [7.622, 6.422, 23.351], [2.38, 9.921, 23.365], [9.098, 9.92, 21.968], [0.158, 10.322, 17.86], [9.258, 5.417, 16.002], [6.373, 2.92, 21.761], [1.211, 2.868, 19.652], [4.927, 6.316, 18.095], [4.729, 9.889, 18.25], [7.621, 2.918, 23.35], [3.529, 8.171, 23.781], [4.96, 4.674, 22.245], [3.499, 4.828, 17.485], [6.375, 6.466, 19.505], [1.126, 2.915, 21.782], [3.844, 2.922, 21.965], [7.318, 9.166, 15.423], [4.001, 1.324, 18.464], [10.315, 8.234, 20.176], [4.959, 8.175, 22.243], [4.961, 1.174, 22.244], [10.33, 1.216, 20.105], [1.085, 8.173, 23.741], [8.768, 4.668, 23.782], [10.499, 7.993, 15.195], [10.214, 8.172, 22.266], [0.453, 4.745, 20.067], [7.398, 0.658, 18.81], [5.589, 2.64, 17.84], [1.085, 1.173, 23.741], [8.771, 1.168, 23.783], [2.094, 10.154, 15.835], [9.099, 6.421, 21.972], [3.528, 4.673, 23.779], [5.513, 7.862, 14.6], [7.802, 7.344, 14.004], [7.872, 5.66, 18.22], [8.031, 7.558, 16.636], [2.353, 6.412, 18.051], [1.661, 4.62, 16.417], [6.638, 2.111, 16.143], [2.408, 1.143, 15.567], [9.554, 6.368, 13.9], [5.656, 2.853, 14.56], [0.127, 0.432, 14.039], [4.391, 4.726, 15.777], [6.322, 0.778, 12.507], [1.424, 6.589, 15.718], [3.81, 8.005, 18.379], [0.148, 2.871, 18.018], [3.547, 7.496, 12.783], [10.147, 6.724, 17.862], [1.093, 1.815, 15.999], [1.754, 4.254, 12.716], [8.779, 6.371, 17.206], [4.898, 0.94, 13.844], [3.027, 3.348, 18.791]]}, "structure_after_r2SCAN": {"cell_angstrom": [10.5, 10.5, 29.0], "elements": "Si Si Si O O Si O Si O O O O O Si O Si O Si O O O Si O O Si O O O O O Si Si Si O Si Si O Si O O O O Si O Si O O O O O Si Si O O O Si Si O O O Si O O Si O O O O O O O O Hf O O O Hf O O O O O O O O O O O Hf Hf O O O O Hf O Hf Hf Hf Hf Hf O O O O Hf O Hf O Hf Hf O O O O Hf O O Hf O Hf Hf Hf O O Hf Hf O Hf Hf O O O O Hf O O O O O O O O O O O O O O Sc P Sc O O O O Sc Sc O O O O Sc P Sc O", "tags": "1000001001111010101000100000111111001100000110100011111111101111011010001222122122122221111112211121212112121222112111222112211122122121112212211111111111111111111111", "positions_angstrom": [[6.384, 6.948, 13.456], [4.351, 6.326, 8.799], [2.448, 8.462, 7.95], [2.838, 4.144, 6.11], [7.627, 9.33, 5.252], [5.653, 1.527, 7.699], [5.152, 0.722, 9.027], [7.677, 0.293, 5.947], [6.146, 0.677, 6.38], [8.129, 10.023, 13.805], [5.975, 7.426, 11.964], [3.992, 6.495, 10.38], [6.037, 5.4, 13.7], [7.079, 5.138, 6.052], [8.354, 9.87, 11.341], [1.261, 4.443, 6.36], [1.645, 4.493, 10.718], [0.442, 7.311, 6.301], [4.401, 9.116, 10.666], [1.574, 8.473, 6.567], [0.241, 3.421, 5.559], [9.214, 2.897, 5.875], [10.406, 6.757, 10.441], [8.537, 1.519, 5.216], [8.112, 7.9, 5.882], [5.745, 7.101, 8.641], [7.882, 7.853, 7.503], [10.353, 6.924, 7.752], [1.048, 2.284, 9.461], [8.876, 1.707, 12.501], [0.038, 7.718, 9.167], [9.472, 10.21, 10.253], [7.85, 0.411, 12.479], [9.689, 4.276, 9.907], [7.291, 6.694, 8.492], [4.309, 4.074, 6.788], [1.003, 5.804, 13.906], [3.939, 8.284, 14.197], [3.362, 9.729, 8.298], [4.557, 2.524, 7.101], [8.149, 4.062, 5.491], [8.451, 0.153, 7.364], [8.473, 1.536, 8.233], [9.525, 8.964, 9.256], [3.977, 10.33, 9.671], [7.405, 5.312, 7.644], [1.512, 8.343, 9.249], [3.285, 7.091, 7.864], [7.002, 2.208, 8.303], [9.685, 7.836, 5.448], [4.454, 7.665, 11.406], [9.224, 5.648, 10.647], [7.955, 6.369, 9.913], [3.665, 4.229, 13.177], [0.47, 10.487, 10.819], [10.359, 1.843, 13.137], [1.425, 1.284, 10.665], [9.038, 1.14, 9.654], [1.09, 2.138, 12.048], [4.376, 4.826, 8.223], [4.895, 4.332, 14.194], [9.028, 5.503, 12.228], [2.886, 1.657, 14.098], [0.746, 3.903, 9.504], [0.984, 4.418, 7.98], [2.957, 0.784, 10.523], [6.086, 0.367, 15.416], [9.368, 2.627, 7.473], [3.138, 7.701, 15.482], [7.318, 6.586, 5.318], [1.026, 5.926, 5.722], [5.529, 4.662, 5.863], [9.188, 1.441, 18.028], [3.904, 6.513, 21.84], [6.391, 1.266, 23.599], [3.904, 10.012, 21.842], [6.595, 2.922, 19.521], [6.433, 6.513, 21.642], [1.186, 6.509, 21.663], [2.261, 8.512, 19.293], [6.39, 4.764, 23.596], [3.592, 1.259, 23.66], [5.243, 1.317, 20.032], [8.831, 8.26, 23.662], [1.146, 4.759, 23.619], [6.391, 8.269, 23.592], [9.16, 3.006, 21.848], [0.01, 3.262, 13.95], [6.323, 9.82, 19.511], [0.979, 10.023, 19.522], [2.374, 1.056, 19.364], [3.52, 1.669, 16.437], [8.409, 3.048, 19.104], [6.433, 10.02, 21.638], [2.443, 6.51, 23.243], [8.664, 10.365, 16.353], [0.926, 6.751, 19.392], [10.492, 3.617, 15.973], [10.278, 1.257, 22.142], [0.057, 9.977, 15.623], [7.684, 10.011, 23.227], [7.441, 8.271, 19.255], [1.188, 10.011, 21.662], [3.998, 9.812, 13.848], [5.009, 8.122, 19.968], [2.442, 3.008, 23.242], [5.675, 4.701, 19.968], [10.275, 4.757, 22.145], [8.672, 2.556, 16.322], [7.684, 6.51, 23.229], [2.442, 10.01, 23.243], [9.16, 10.008, 21.846], [0.195, 10.398, 17.747], [9.267, 5.502, 15.904], [6.435, 3.009, 21.64], [1.254, 2.953, 19.526], [4.941, 6.411, 17.965], [4.767, 9.985, 18.108], [7.683, 3.007, 23.228], [3.591, 8.26, 23.659], [5.022, 4.762, 22.123], [3.52, 4.902, 17.37], [6.376, 6.561, 19.376], [1.188, 3.004, 21.66], [3.906, 3.011, 21.844], [7.334, 9.247, 15.33], [4.039, 1.409, 18.339], [10.367, 8.319, 20.061], [5.021, 8.264, 22.121], [5.023, 1.262, 22.122], [10.371, 1.3, 19.991], [1.147, 8.261, 23.62], [8.83, 4.757, 23.66], [10.547, 8.068, 15.122], [10.276, 8.26, 22.145], [0.501, 4.832, 19.951], [7.447, 0.741, 18.734], [5.635, 2.697, 17.72], [1.147, 1.262, 23.62], [8.833, 1.256, 23.661], [2.12, 10.234, 15.74], [9.161, 6.509, 21.85], [3.59, 4.761, 23.658], [5.547, 7.906, 14.558], [7.837, 7.434, 13.93], [7.862, 5.73, 18.1], [8.048, 7.644, 16.55], [2.371, 6.492, 17.926], [1.689, 4.686, 16.331], [6.682, 2.16, 16.019], [2.412, 1.221, 15.459], [9.596, 6.461, 13.812], [5.678, 2.903, 14.452], [0.129, 0.484, 13.936], [4.422, 4.786, 15.675], [6.322, 0.839, 12.388], [1.462, 6.669, 15.647], [3.824, 8.102, 18.178], [0.197, 2.941, 17.9], [3.564, 7.519, 12.784], [10.148, 6.783, 17.771], [1.089, 1.883, 15.874], [1.773, 4.281, 12.664], [8.783, 6.446, 17.103], [4.904, 1.004, 13.728], [3.071, 3.44, 18.692]]}, "run_times": ["melt and quench of 2 cells with the learned potential PET-MAD, 64 runs (166 atoms): 2,189 to 5,757 s each on 4 vCPUs (AMD EPYC, Intel Xeon).", "r²SCAN relaxation, 128 runs (166 atoms): 149 to 872 s each on 16 vCPUs (AMD EPYC, Intel Xeon).", "HSE06 single point, 4 runs (166 atoms): 520 to 951 s each on 16 vCPUs (AMD EPYC, Intel Xeon)."]}